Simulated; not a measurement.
{"formula": "CsThMo2O8Cl", "space_group": "P2_1/c", "property": "orbital make-up of the electronic states", "method": {"name": "r²SCAN, with Löwdin's projections of the states", "program": "our DFT code", "known_error": "In our tests on 61 crystals, our DFT code and VASP agreed within 0.05 eV on a centre and 1 point on a share nine times in ten, but another choice of orbitals often changes a share by 10 to 60% of itself, and typically moves a centre by 0.1 eV, or by 0.3 for an early metal's d and 0.7 for a metal's p."}, "notes": ["Our DFT code projects the states on free atoms' orbitals, made orthogonal by Löwdin's method, and our own script averages over energy, so counts and shares are approximate.", "A shell's centre is the mean energy of the middle 80% of its filled states, over all its element's atoms, and its marks are the means around their 10% and 90% points. Its count includes its share of the bonds, so a formally empty shell has one too.", "What a shell has below the lowest energy that is counted, as in the 2s bands of N, O and F, is left out, so its count can be short.", "Energies are from the valence-band top, and states are counted down to −12 eV, or −17 for Cs 5p. A shell may have gaps between its marks, so its centre is a mean and needn't be a level. Weight in a distant band can pull a mark far out, and the centre too.", "The shares of the highest filled and the lowest empty state are means over any states that are degenerate with them. Those within 0.3 eV can differ, since a flatter band nearby can outweigh that state.", "In reality the 5f states of Th are much changed by spin–orbit coupling and by correlation, which are left out, so their figures are only a rough guide.", "The rest of the states lies in shells that aren't named, such as most elements' outer s, or in no orbital, as between the atoms. Most metals' empty p shells aren't projected on, so their neighbours' counts and shares take in part of that weight.", "The empty d shell of Cs isn't projected on, so the other atoms' shares take in part of that weight.", "The d shell of Th is wide enough to take in part of the neighbours' states, so its weight in the filled states can be too high.", "The f shell of Th is empty in the free atom, so its count is mixed in from other states, and its weight in the filled states depends much on the projection.", "r²SCAN puts the empty f levels of Th too low, so their share of the lowest empty states can be too high.", "These states are calculated without spin–orbit coupling, which would split Cs 5p, Th 5f and Th 6d.", "The remaining notes are on the crystal's structure and ground state.", "In a wide-gap oxide of Ti, V, Nb, Ta, Mo or W, the gap in r²SCAN is typically 0 to 15% below the measured edge of absorption, by our tests."], "structure": {"cell": {"a": 10.322, "b": 10.086, "c": 9.723, "beta": 96.27}, "sites": [["Cs", "4e", 0.0183, 0.2216, 0.0058], ["Th", "4e", 0.3327, 0.5341, 0.1951], ["Mo", "4e", 0.2935, 0.5917, 0.7893], ["Mo", "4e", 0.4183, 0.2225, 0.0035], ["O", "4e", 0.2299, 0.0315, 0.1806], ["O", "4e", 0.2404, 0.7498, 0.7201], ["O", "4e", 0.2473, 0.5729, 0.9606], ["O", "4e", 0.3037, 0.1813, 0.5841], ["O", "4e", 0.3278, 0.1131, 0.8888], ["O", "4e", 0.4662, 0.5854, 0.7995], ["O", "4e", 0.4695, 0.6303, 0.3836], ["O", "4e", 0.492, 0.6717, 0.0944], ["Cl", "4e", 0.0661, 0.0056, 0.7255]], "relaxed_in": "r²SCAN", "starting_structure": "a measured one from the Crystallography Open Database"}, "values": {"filled_shells": {"Cs 5p": {"electrons_per_atom": 6.0, "centre_eV": -5.63, "lower_mark_eV": -5.7, "upper_mark_eV": -5.1}, "Th 6d": {"electrons_per_atom": 1.3, "centre_eV": -3.0, "lower_mark_eV": -4.4, "upper_mark_eV": -1.0}, "Th 5f": {"electrons_per_atom": 0.6, "centre_eV": -1.86, "lower_mark_eV": -3.9, "upper_mark_eV": -0.5}, "Mo 4d": {"electrons_per_atom": 3.4, "centre_eV": -3.67, "lower_mark_eV": -4.4, "upper_mark_eV": -2.7}, "O 2p": {"electrons_per_atom": 4.7, "centre_eV": -1.97, "lower_mark_eV": -4.1, "upper_mark_eV": -0.5}, "Cl 3p": {"electrons_per_atom": 5.6, "centre_eV": -0.38, "lower_mark_eV": -1.4, "upper_mark_eV": -0.1}}, "shares_within_0.3_eV_of_the_valence_band_top_percent": {"Cl 3p": 58, "O 2p": 38, "Th 6d": 1, "Th 5f": 1, "the rest": 3}, "shares_within_0.3_eV_of_the_conduction_band_bottom_percent": {"Mo 4d": 52, "O 2p": 26, "Th 6d": 9, "Th 5f": 9, "the rest": 4}, "shares_of_the_highest_filled_state_percent": {"Cl 3p": 73, "O 2p": 23, "the rest": 3}, "shares_of_the_lowest_empty_state_percent": {"Mo 4d": 52, "O 2p": 22, "Th 6d": 15, "Th 5f": 7, "the rest": 5}}, "ground_state": {"method": "r²SCAN", "program": "our DFT code", "energy_above_hull_meV_per_atom": 0, "magnetic_order": "none"}, "notes_on_the_results": {"notes": ["The highest energy at which Cs 5p holds most of the states is −5.43 eV, and the next band begins 0.80 eV above that."]}, "run_times": {"this_property": ["Our DFT code, r²SCAN single point with density of states (52 atoms, 3×3×3 k-mesh, 6×6×6 k-mesh for the density of states): 7.7 min on 16 vCPUs (Intel Xeon)."]}}